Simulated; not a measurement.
{"formula": "NbCoNiPt", "space_group": "Pmmm", "property": "relaxed structure and formation energy", "method": {"name": "r²SCAN", "program": "dft", "known_error": "On magnetic metals in our tests, it missed measured formation enthalpies by 0.08 eV per atom and volumes by 2% on average. Its competing phases and elements may have used any of our builds. Put on one zero, their energies agreed within 0.13 meV per atom in nine of ten, but about one magnetic run in fifty ended in another state."}, "notes": ["A learned potential took the relaxation's first steps, and DFT finished it. No distortion of lower symmetry was looked for, except any that an order of spins or orbitals brings, so the crystal may be unstable against one.", "The values with spin–orbit coupling rest on a further run, with no atom moved and the spins started along c. All the others leave it out.", "The hull is built from a list of measured and predicted phases of these elements, in the same method. Most of those were relaxed by a learned potential and then loosely by DFT, which in a few left the potential's cell as it was.", "In our tests the cohesive energies of 22 transition metals missed by 0.4 eV per atom on average, and a compound carries its elements' errors in proportion.", "The states at the Fermi level are averaged over about 0.1 eV.", "Our list of phases has no other structure of this formula, so none was compared.", "r²SCAN puts the magnetic metals Cr, Fe and Co too low in energy beside many of their compounds, so one that has been made can seem unstable, most of all where that element is among its competing phases. In our tests, the formation energies of CoSb, Co₂P, Zr₂Co, HfCo₂, FeGe, FeSi and Cr₃Si lay about 0.1 to 0.2 eV per atom above measured ones, but those of Pt's alloys with Cr or Fe (CrPt₃, FePt, FePt₃ and Fe₃Pt) lay about as far below.", "r²SCAN can give a metal moments that are too large, or that the real one lacks, and can choose the wrong order."], "structure": {"cell": {"a": 3.639, "b": 3.767, "c": 3.879}, "sites": [["Nb", "1a", 0, 0, 0], ["Co", "1f", 0.5, 0.5, 0], ["Ni", "1d", 0.5, 0, 0.5], ["Pt", "1g", 0, 0.5, 0.5]], "relaxed_in": "r²SCAN", "before_relaxation": {"source": "a calculated one from the Alexandria database", "space_group": "Pmmm", "cell": {"a": 3.664, "b": 3.768, "c": 3.937}, "sites": [["Nb", "1a", 0, 0, 0], ["Co", "1f", 0.5, 0.5, 0], ["Ni", "1d", 0.5, 0, 0.5], ["Pt", "1g", 0, 0.5, 0.5]]}}, "values": {"formation_energy_eV_per_atom": -0.331, "energy_above_hull_meV_per_atom": 82, "cohesive_energy_eV_per_atom": 5.7, "band_gap_eV": 0.0, "states_at_fermi_level_per_eV_per_atom": 0.31, "unenhanced_sommerfeld_coefficient_mJ_per_K2_per_mol_of_atoms": 0.72, "density_g_per_cm3": 12.67, "volume_Å3_per_atom": 13.29, "magnetic_order": "antiferromagnetic", "kind_of_order_is_decided_in_this_method": true, "net_moment_μB_per_formula_unit": 0.0, "formation_energy_with_spin_orbit_eV_per_atom": -0.332, "band_gap_with_spin_orbit_eV": 0.0, "states_at_fermi_level_with_spin_orbit_per_eV_per_atom": 0.3, "dimensions_of_bonding": 3, "is_polar": false, "nearest_neighbours_Å": {"Nb–Co": 2.62, "Ni–Pt": 2.62}, "neighbours": {"Nb": "4 Co at 2.62 Å, 4 Ni at 2.66 Å and 4 Pt at 2.70 Å [cuboctahedron]", "Co": "4 Nb at 2.62 Å, 4 Pt at 2.66 Å and 4 Ni at 2.70 Å [cuboctahedron]", "Ni": "4 Pt at 2.62 Å, 4 Nb at 2.66 Å and 4 Co at 2.70 Å [cuboctahedron]", "Pt": "4 Ni at 2.62 Å, 4 Co at 2.66 Å and 4 Nb at 2.70 Å [cuboctahedron]"}, "shortest_distances_of_other_pairs_Å": {"Nb–Nb": 3.64, "Co–Co": 3.64, "Ni–Ni": 3.64, "Pt–Pt": 3.64}, "lowest_mixture_of_other_formulas": [{"formula": "NbNi2Pt", "space_group": "I-4m2", "share_of_atoms": 0.5, "formation_energy_eV_per_atom": -0.471, "structure_is_from": "our own calculations"}, {"formula": "NbPt", "space_group": "P4/mmm", "share_of_atoms": 0.25, "formation_energy_eV_per_atom": -0.71, "structure_is_by_analogy": true}, {"formula": "Co", "share_of_atoms": 0.25}], "energy_above_that_mixture_meV_per_atom": 82}, "notes_on_the_results": {"notes": ["The formation energy is relative to bcc Nb, ferromagnetic fcc Co (lower in r²SCAN than its usual form), ferromagnetic fcc Ni and fcc Pt."]}, "run_times": {"relaxation_and_ground_state": ["The learned potential PET-OMat, first guess at the structure, which DFT may not use (4 atoms): 11 s on 4 vCPUs (AMD EPYC).", "r²SCAN single point, 15 runs: from 7 s (4 atoms, 810 k-points, light settings) to 42 s (8 atoms, 448 k-points, spin-polarised, light settings) on 4 vCPUs (AMD EPYC), summing to 4.4 min.", "r²SCAN single point (8 atoms, 900 k-points, spin-polarised): 17 s on 16 vCPUs (AMD EPYC).", "r²SCAN relaxation, 2 runs (4 atoms, 686 k-points): 14 s (6 steps) and 21 s (5 steps) on 4 vCPUs (AMD EPYC).", "r²SCAN relaxation, 2 runs: 15 s (8 atoms, 350 k-points, spin-polarised, 5 steps) and 16 s (4 atoms, 4,004 k-points, 4 steps) on 16 vCPUs (AMD EPYC).", "r²SCAN single point with band energies (8 atoms, 900 k-points, bands at 317 k-points, spin-polarised): 23 s on 16 vCPUs (AMD EPYC).", "r²SCAN single point with density of states (8 atoms, 216 k-points, 1,728-point k-mesh for the density of states, spin-polarised): 13 s on 16 vCPUs (AMD EPYC).", "r²SCAN+SOC single point with density of states (8 atoms, 216 k-points, 1,728-point k-mesh for the density of states): 44 s on 16 vCPUs (AMD EPYC).", "Together these used 55 vCPU-minutes."]}}